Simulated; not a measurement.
{"formula": "SrReON2", "space_group": "P1", "property": "relaxed structure and formation energy", "method": {"name": "r²SCAN", "program": "our DFT code", "known_error": "On compounds other than oxides and halides in our tests, it missed measured formation enthalpies by 0.06 eV per atom and volumes by 1.6% on average. Its competing phases and elements may have used any of our builds. Put on one zero, their energies agreed within 0.13 meV per atom in nine of ten, but about one magnetic run in fifty ended in another state."}, "notes": ["A learned potential took the relaxation's first steps, and DFT finished it. No distortion of lower symmetry was looked for, except any that an order of spins or orbitals brings, so the crystal may be unstable against one.", "The values with spin–orbit coupling rest on a further run, with no atom moved. All the others leave it out. In our tests on six compounds, our DFT code and VASP differed by 0.01 eV per atom on average in the coupling's effect on the formation energy.", "The hull is built from a list of measured and predicted phases of these elements, in the same method. Most of those were relaxed by a learned potential and then loosely by DFT, which in a few left the potential's cell as it was.", "In our tests the cohesive energies of 22 transition metals missed by 0.4 eV per atom on average, and a compound carries its elements' errors in proportion.", "The states at the Fermi level are averaged over about 0.1 eV.", "A label such as Sr1 counts that element's sites, in the structure's order.", "The formation energy is relative to fcc Sr (ferromagnetic in r²SCAN, unlike the real metal; the moments lower that metal by about 8 meV per Sr atom), hcp Re, O₂ molecules and N₂ molecules.", "Our list of phases has no other structure of this formula, so none was compared."], "values": {"formation_energy_eV_per_atom": -1.327, "energy_above_hull_meV_per_atom": 31, "cohesive_energy_eV_per_atom": 5.68, "band_gap_eV": 0.0, "states_at_fermi_level_per_eV_per_atom": 0.17, "unenhanced_sommerfeld_coefficient_mJ_per_K2_per_mol_of_atoms": 0.4, "density_g_per_cm3": 8.6, "volume_Å3_per_atom": 12.27, "magnetic_order": "none", "formation_energy_with_spin_orbit_eV_per_atom": -1.314, "band_gap_with_spin_orbit_eV": 0.0, "states_at_fermi_level_with_spin_orbit_per_eV_per_atom": 0.17, "dimensions_of_bonding": 3, "is_polar": true, "nearest_neighbours_Å": {"Re–N": 1.81, "Re–O": 2.02, "Sr–O": 2.61, "Sr–N": 2.69}, "neighbours": {"Sr1": "3 O (1 at 2.68, 1 at 2.76 and 1 at 2.83 Å) and 9 N at 2.74 to 2.92 Å [SrO₃N₉ cuboctahedron]", "Sr2 and Sr3": "5 O at 2.61 to 2.97 Å and 7 N at 2.75 to 2.91 Å [SrO₅N₇ cuboctahedron]", "Sr4": "9 N at 2.69 to 2.85 Å and 3 O (1 at 2.76, 1 at 2.78 and 1 at 2.80 Å) [SrN₉O₃ cuboctahedron]", "Re1": "4 N (2 at 1.85, 1 at 1.86 and 1 at 2.12 Å) and 2 O at 2.11 Å [ReN₄O₂ octahedron, uneven bonds, angles 83 to 97°]", "Re2": "5 N at 1.91 to 2.00 Å and 1 O at 2.09 Å [ReN₅O octahedron, angles 87 to 93°]", "Re3": "4 N at 1.83 to 2.09 Å and 2 O at 2.02 and 2.12 Å [ReN₄O₂ octahedron, uneven bonds, angles 83 to 97°]", "Re4": "3 N (1 at 1.81, 1 at 1.83 and 1 at 1.87 Å) and 3 O (1 at 2.07, 1 at 2.12 and 1 at 2.14 Å) [ReN₃O₃ octahedron, uneven bonds, angles 79 to 100°]", "O1, O2, O3 and O4": "2 Re at 2.02 to 2.14 Å (168 to 177° apart) and 4 Sr at 2.61 to 2.97 Å", "N1, N2, N3, N5, N6 and N8": "2 Re at 1.83 to 2.00 Å (173 to 178° apart) and 4 Sr at 2.75 to 2.92 Å", "N4 and N7": "2 Re (1 at 1.81 to 1.83 and 1 at 2.09 to 2.12 Å) (176 to 178° apart) and 4 Sr at 2.69 to 2.84 Å"}, "shortest_distances_of_other_pairs_Å": {"Sr–Re": 3.24, "Re–Re": 3.75, "Sr–Sr": 3.8}, "lowest_mixture_of_other_formulas": [{"formula": "SrRe2N4", "space_group": "Cmm2", "share_of_atoms": 0.467, "formation_energy_eV_per_atom": -0.675, "structure_is_from": "our own calculations"}, {"formula": "Sr2ReO3N", "space_group": "Cmcm", "share_of_atoms": 0.467, "formation_energy_eV_per_atom": -2.233, "structure_is_by_analogy": true}, {"formula": "N2", "space_group": "Pa-3", "share_of_atoms": 0.067, "formation_energy_eV_per_atom": -0.016, "structure_is_from": "the Materials Project"}], "energy_above_that_mixture_meV_per_atom": 31}, "structure": {"cell": {"a": 5.584, "b": 5.576, "c": 9.637, "alpha": 73.32, "beta": 73.24, "gamma": 60.15}, "sites": [["Sr", "1a", 0, 0, 0], ["Sr", "1a", 0.2244, 0.255, 0.2505], ["Sr", "1a", 0.4667, 0.5265, 0.4846], ["Sr", "1a", 0.7443, 0.7691, 0.7362], ["Re", "1a", 0.1083, 0.1317, 0.6399], ["Re", "1a", 0.3646, 0.4035, 0.8615], ["Re", "1a", 0.6401, 0.6092, 0.1059], ["Re", "1a", 0.8216, 0.9059, 0.362], ["O", "1a", 0.0027, 1.0065, 0.4887], ["O", "1a", 0.0057, 0.5107, 0.4865], ["O", "1a", 0.24, 0.7722, 0.2408], ["O", "1a", 0.4961, 0.0043, 0.9908], ["N", "1a", 0.2317, 0.7703, 0.746], ["N", "1a", 0.2361, 0.2654, 0.7429], ["N", "1a", 0.4961, 0.5091, 0.9911], ["N", "1a", 0.5005, 1.0031, 0.4958], ["N", "1a", 0.7375, 0.27, 0.7379], ["N", "1a", 0.7333, 0.2592, 0.2436], ["N", "1a", 0.7439, 0.7596, 0.2435], ["N", "1a", 0.9925, 0.5073, 0.9946]], "relaxed_in": "r²SCAN", "before_relaxation": {"source": "a guess, made by putting other elements into another crystal's structure, and relaxing or resizing it with learned potentials", "space_group": "P1", "cell": {"a": 5.591, "b": 5.6, "c": 9.66, "alpha": 73.59, "beta": 73.25, "gamma": 60.23}, "sites": [["Sr", "1a", 0, 0, 0], ["Sr", "1a", 0.2243, 0.2524, 0.2483], ["Sr", "1a", 0.4583, 0.5309, 0.4835], ["Sr", "1a", 0.7337, 0.7776, 0.7402], ["Re", "1a", 0.1007, 0.1385, 0.6383], ["Re", "1a", 0.3603, 0.4124, 0.8578], ["Re", "1a", 0.6374, 0.604, 0.1083], ["Re", "1a", 0.8178, 0.9074, 0.3618], ["O", "1a", 0.0063, 0.9975, 0.4894], ["O", "1a", 0.0134, 0.5002, 0.4774], ["O", "1a", 0.2369, 0.782, 0.2365], ["O", "1a", 0.491, 0.0001, 0.9806], ["N", "1a", 0.222, 0.7786, 0.7482], ["N", "1a", 0.2234, 0.2805, 0.7381], ["N", "1a", 0.4911, 0.4988, 0.9948], ["N", "1a", 0.5022, 0.9965, 0.4985], ["N", "1a", 0.7272, 0.2803, 0.7321], ["N", "1a", 0.7275, 0.2655, 0.2479], ["N", "1a", 0.7405, 0.7677, 0.2394], ["N", "1a", 0.9856, 0.5053, 0.9953]]}}, "notes_on_the_results": {"notes": ["Through their 3 O and 9 N, Sr1 and Sr4 each share faces with 6 Sr and 8 Re, and corners with 12 Sr. Through their 5 O and 7 N, Sr2 and Sr3 each share faces with 6 Sr and 8 Re, and corners with 12 Sr. Through their 2 O and 4 N, Re1 and Re3 each share faces with 8 Sr, and corners with 6 Re (Re–N/O–Re 168 to 178°). Through its 1 O and 5 N, Re2 shares faces with 8 Sr, and corners with 6 Re (Re–N/O–Re 173 to 178°). Through its 3 O and 3 N, Re4 shares faces with 8 Sr, and corners with 6 Re (Re–N/O–Re 168 to 178°).", "No lower state came from starting with parallel spins.", "Its electrons could fill whole bands, but these overlap the next by at least 1.68 eV."]}, "run_times": {"relaxation_and_ground_state": ["The learned potential PET-MAD, first guess at the structure, which DFT may not use (20 atoms): 12 s on 4 vCPUs (AMD EPYC).", "Our DFT code, r²SCAN single point, 5 runs (20 atoms): from 15 s (32 k-points, spin-polarised) to 82 s (405 k-points) on 16 vCPUs (Intel Xeon), summing to 3.4 min.", "Our DFT code, r²SCAN relaxation, 2 runs (20 atoms): 54 s (168 k-points, 7 steps) and 2.0 min (405 k-points, 5 steps) on 16 vCPUs (Intel Xeon).", "Our DFT code, r²SCAN single point with band energies (20 atoms, 196 k-points, bands at 436 k-points): 83 s on 16 vCPUs (Intel Xeon).", "Our DFT code, r²SCAN single point with density of states (20 atoms, 96 k-points, 768-point k-mesh for the density of states): 56 s on 16 vCPUs (Intel Xeon).", "Our DFT code, r²SCAN+SOC single point with density of states (20 atoms, 96 k-points, 768-point k-mesh for the density of states): 3.9 min on 16 vCPUs (Intel Xeon).", "Together these used 3.4 vCPU-hours."]}}